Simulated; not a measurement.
{"formula": "CdSc2Se4", "space_group": "Fd-3m", "property": "point defect", "of": {"defect": "interstitial Sc"}, "method": {"name": "HSE06 supercell at one k-point, with the atoms held where r²SCAN+rVV10 left them after a search in PBEsol, and corrected for its size", "program": "VASP 6.6.1, with our DFT code for the band gap and the permittivities, and pydefect 0.10.1 for the correction"}, "notes": ["Charges from +3 to +1 were calculated, in a supercell of 56 atoms whose images lie 11.2 Å apart. There, at one mean-value k-point, away from Γ, VASP relaxed eleven defect structures with PBEsol, and then, with r²SCAN+rVV10, the best at each charge that the defect held. A relaxation stops, often at its first step in the second functional, once it is predicted to gain under 4 meV more in the first or 8 meV in the second, and that gain is counted. One that runs out of steps may have up to 50 meV left. The size correction (after Kumagai and Oba) uses a static permittivity of 15.5.", "Where Sc has a partly filled d or f shell, its levels are less sure, since its structures and spins come from semilocal functionals, and a hybrid too can misplace such a shell."], "caution": "Some of these results are doubtful; see the notes after them.", "values": {"host_band_gap_eV": 1.36, "stable_charges": null, "transition_levels": [{"charges": "+3/+2", "above_valence_band_eV": 1.07, "below_conduction_band_eV": 0.29}, {"charges": "+2/+1", "above_valence_band_eV": null, "below_conduction_band_eV": null}, {"charges": "+1/0", "above_valence_band_eV": null, "below_conduction_band_eV": null}]}, "structure": {"origin_choice": 2, "cell": {"a": 11.229}, "sites": [["Cd", "8a", 0.125, 0.125, 0.125], ["Sc", "16d", 0.5, 0.5, 0.5], ["Se", "32e", 0.2596, 0.2596, 0.2596]], "relaxed_in": "r²SCAN+rVV10", "starting_structure": "a calculated one from the Materials Project"}, "ground_state": {"method": "r²SCAN+rVV10", "program": "our DFT code", "energy_above_hull_meV_per_atom": 0, "magnetic_order": "none"}, "notes_on_the_results": {"notes": ["VASP then ran HSE06 on three of the defect's structures and on the perfect cell, with the atoms held. Those are the states that were stable in r²SCAN or might become so, with any other spin that lay lowest in PBEsol but that neither of the two could hold, and the hybrid hasn't tested any other charge. The valence-band top is the perfect cell's highest level, moved by r²SCAN's step from its k-point to the true top, and the gap of 1.4 eV is HSE06's by our DFT code.", "As the Fermi level rises through the gap, the defect's charge seems to go from +3 to +2, then +1, then 0. (+3/+2) lies 1.07 eV above the valence-band top and 0.29 eV below the conduction-band bottom. (+2/+1) isn't settled: at a charge of +1, a further electron may well be held like the one before it, but this method can't show by how much. (+1/0) isn't settled: at a charge of +1, a further electron may well be held like the one before it, but this method can't show by how much. It isn't known whether the defect can turn negative.", "Counting from the valence-band top, the study from r²SCAN+rVV10's energies, in the same gap, has (+3/+2) at 1.02 eV; (+2/+1) at 1.14 eV; (+1/0) shallow, about 0.014 eV from the conduction-band bottom by a hydrogen-like model. Not all of that study's levels are settled.", "At a charge of +3, it has 6 Se at 2.59 to 3.01 Å and 1 Cd at 3.09 Å, and one Cd atom has moved 2.0 Å away from it. At a charge of +2, with one unpaired electron and 54% of the atoms' spin on one Sc, it has 6 Se at 2.81 Å and 2 Cd at 2.89 Å.", "These further numbers aren't settled. By HSE06's own states, at +3, +2 and +1, (+2/+1) lies 0.03 eV inside the conduction band.", "Each charge's spin was chosen at a k-point that splits degenerate levels, and in PBEsol unless another came close there, so a higher one may be the true one. Only its likeliest places were calculated, so a lower one may have been missed. At a charge of +3 it has pushed one Cd so far that it may have taken that atom's site, and left that atom as the interstitial. The two may then cost less apart. Only the nearest neighbours are listed, so longer bonds may be left out.", "The remaining notes are on the crystal's structure and ground state.", "At its size, the gap in r²SCAN+rVV10 is typically 20 to 40% too narrow, by our tests, and can be under half the real one."], "on_the_method": {"known_error": "This sort of defect wasn't checked systematically, but donors' levels deeper than 0.1 eV were 0.3 eV from measured ones on average, and anion vacancies' 0.5 eV."}}, "run_times": {"this_property": ["Our DFT code, r²SCAN single point, 2 runs (14 atoms): 6 s (3×3×3 k-mesh) and 10 s (5×5×5 k-mesh) on 4 vCPUs (AMD EPYC).", "Our DFT code, r²SCAN single point with band energies, 2 runs (14 atoms, 4×4×4 k-mesh): 10 s (bands at 2 k-points) and 20 s (bands at 32 k-points) on 4 vCPUs (AMD EPYC).", "Our DFT code, HSE06 single point (14 atoms, 4×4×4 k-mesh): 33 s on 16 vCPUs (AMD EPYC 9R45).", "Our DFT code, r²SCAN single point with band energies (14 atoms, 4×4×4 k-mesh, bands at 4 k-points): 5 s on 4 vCPUs (AMD EPYC 9R45).", "Our DFT code, r²SCAN DFPT Γ-point phonons, permittivity and Born charges with their ground state (14 atoms, 4×4×4 k-mesh, 6×6×6 k-mesh for the density and further k-points of its own for the field's response): 2.4 min on 4 vCPUs (Intel Xeon 6975P-C).", "pydefect, finite-size charge corrections, 18 runs: 2 to 3 s each on 4 vCPUs, summing to 38 s.", "Its runs, timed or not, include those on the perfect crystal, and the semilocal search for the defect's structures."]}}